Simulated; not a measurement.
{"formula": "CaHfGe2O7", "space_group": "C2", "property": "spontaneous polarisation and its reversal", "method": {"name": "r²SCAN, by the Berry phase along a path from a relaxed non-polar structure, at 0 K", "program": "The DFT code, with our own scripts for that structure, the path, the branch and the barrier", "known_error": "No measurement tests this route's polarisation, but those of 22 ferroelectric phases were typically 28% from the measured ones in our tests."}, "notes": ["The polarisation by this route is the change from the reference, a non-polar structure halfway to the reversed crystal, on the one branch that the Berry phase follows over 7 points of a path from there to the crystal, which are interpolated and not relaxed. It is the charge that this route carries, and one that moves other atoms, or turns whole molecules, can give another size or the opposite sign.", "The reference was relaxed with its symmetry held, and is given with its own axes, origin and order of sites.", "The shifts of the crystal's sites run from the reference to the crystal, and are measured from the mean of the O atoms.", "The reference is the top of the path. Another route could be easier.", "The ideal field comes from the path's steepest slope of the energy against the polarisation, with the whole crystal turning over at once. Real crystals switch at far lower fields, by moving the walls between domains, if they don't break down first.", "The search went on to far references, which take a large shear, or a shift of over 1.2 Å for some atom or 0.56 Å as a root mean square.", "The values leave out spin–orbit coupling.", "The remaining notes are on the crystal's structure and ground state.", "The gap in r²SCAN is typically 20 to 30% too narrow, by our tests."], "caution": "Some of these results are doubtful; see the notes after them.", "values": {"spontaneous_polarisation_μC_per_cm2": null, "switching_barrier_upper_bound_meV_per_atom": 463, "polar_well_depth_upper_bound_meV_per_atom": null, "ideal_switching_field_upper_bound_MV_per_cm": 171, "polarisation_by_this_route_μC_per_cm2": 123, "its_components_along_the_axes_μC_per_cm2": {"b": -123}, "quanta_between_branches_μC_per_cm2": {"b": 96.0}, "shifts_along_the_polarisation_Å": {"Ca": 1.2, "Hf": 0.28, "Ge": 0.93, "O1": -0.64, "O2": 0.47, "O3": -0.19, "O4": 0.03}, "reference_band_gap_eV": 1.68, "reference_energy_above_the_crystal_meV_per_atom": 463, "reference_structure": {"space_group": "C2/m", "cell": {"a": 7.427, "b": 6.678, "c": 5.109, "beta": 93.9}, "sites": [["Ca", "2a", 0, 0, 0], ["Hf", "2b", 0, 0.5, 0], ["Ge", "4f", 0.25, 0.25, 0.5], ["O", "2c", 0, 0, 0.5], ["O", "4i", 0.3412, 0, 0.3469], ["O", "8j", 0.1525, 0.2928, 0.1873]]}}, "structure": {"cell": {"a": 6.995, "b": 8.765, "c": 4.871, "beta": 101.55}, "sites": [["Ca", "2a", 0, 0, 0], ["Hf", "2a", 0, 0.6055, 0], ["Ge", "4c", 0.2196, 0.2814, 0.42], ["O", "2b", 0, 0.2098, 0.5], ["O", "4c", 0.1109, 0.7907, 0.2673], ["O", "4c", 0.1874, 0.4514, 0.2303], ["O", "4c", 0.2299, 0.6336, 0.7959]], "relaxed_in": "r²SCAN", "starting_structure": "a calculated one from the Open Quantum Materials Database"}, "ground_state": {"method": "r²SCAN", "program": "dft", "energy_above_hull_meV_per_atom": 0, "magnetic_order": "none"}, "notes_on_the_results": {"notes": ["The polarisation is given as this route's and not as the crystal's, since a path with a barrier of over 300 meV per atom doesn't show that a field could reverse the crystal.", "The path has a gap at every point that was calculated.", "The reference lies so high that it says little of how firmly the crystal is polar, and no depth is given for the polar well.", "A far one, in space group Immm, lies 1102 meV per atom above the crystal. It gives no polarisation, since it has no gap, or one under 0.15 eV, in r²SCAN (whose gaps are usually too narrow)."]}, "run_times": {"this_property": ["r²SCAN relaxation, 3 runs (11 atoms, 75 k-points): from 10 s (2 steps) to 1.7 min (21 steps) on 4 vCPUs (AMD EPYC), summing to 2.5 min.", "r²SCAN relaxation, 2 runs (11 atoms): 13 s (288 k-points, 6 steps) and 16 s (576 k-points, 3 steps) on 16 vCPUs (AMD EPYC).", "r²SCAN single point (11 atoms, 288 k-points): 18 s on 4 vCPUs (AMD EPYC).", "r²SCAN single point with band energies, 2 runs (11 atoms, 75 k-points): 14 s (bands at 5 k-points) and 16 s (bands at 132 k-points) on 4 vCPUs (AMD EPYC).", "r²SCAN single point with Berry-phase polarisation, 7 runs (11 atoms, 7×7×7 k-mesh): 54 to 80 s each on 4 vCPUs (AMD EPYC), summing to 8.7 min.", "Together these used 55 vCPU-minutes."]}}